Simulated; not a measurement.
{"property": "adsorption energy", "adsorbate": "HfCl4", "adsorbate_name": "hafnium tetrachloride", "adsorbate_formula": "Cl4Hf", "surface": "bare α-Al₂O₃(1-102)", "series": ["Adsorption of the compounds MCl4 on bare α-Al₂O₃(1-102), changing the central atom M", "Adsorption of HfCl4 on bare Al₂O₃, changing its form and face", "Adsorption of HfCl4 on α-Al₂O₃(1-102), changing how the surface is ended"], "definition": "The energy of the slab with one adsorbate, less those of the relaxed clean slab and the free adsorbate, so that a negative one means binding. It has no zero-point, thermal or spin–orbit term.", "method": "Plane-wave PAW DFT, with a dipole correction and Gaussian smearing of 0.01 eV, extrapolated to none. r²SCAN+rVV10 relaxed the slabs at a cutoff of 570 eV with the Γ point. rev-vdW-DF2, RPBE-D3, HSE06-D3 and ωB97M-V are self-consistent single points on those structures, at 510 eV (570 for ωB97M-V). D3 is the dftd3 library's, with zero damping for RPBE and Becke–Johnson damping for HSE06. The free adsorbate is in a box, at Γ. The DFT code's cutoffs are the middle of a smooth edge, and its single points have its search for lower electronic states. The slab's runs have no spin, and that with the adsorbate was tested for a magnetic state.", "slab": "The slab was cut from the bulk crystal, with 3 layers of five planes, of which the lowest is held. Its back is bare and relaxed. Its cell has 90 O and 60 Al, and one adsorbate on one side, which is 0.82 per nm².", "search": "The learned potential PET-MAD with D3 and another learned potential proposed poses from 208 starts and 48 further moves. DFT took a few steps in 9 trials, and went on to relax 2. The search was for the whole molecule, and didn't look for its reactions, whose products may lie much lower. Starts were put in contact, so a barrier may lie between the gas and a structure here.", "known_errors": "Against 25 measured energies of small molecules on bare MgO, TiO₂ and ZnO, r²SCAN+rVV10 passed our check. It missed them by 0.12 eV on average (20% of their mean), always binding too strongly, and changes between like cases by 0.08 eV (23%). The other methods' errors in the energies were 9% in rev-vdW-DF2, 17% in RPBE-D3, 24% in HSE06-D3 and 19% in ωB97M-V. None of those adsorbates had Cl or Hf, so this case counts as unchecked. In 76 adsorptions of molecules on silicon and, less often, its oxide and nitride, mostly weak ones, the mean differences from our values corrected to CCSD(T) were 8% (0.05 eV) for r²SCAN+rVV10, 10% for rev-vdW-DF2, 12% for ωB97M-V, 15% for RPBE-D3 and 17% for HSE06-D3. In 70 random cases, two searches that were at least as thorough as this one differed by over 0.05 eV in five (by up to 1.2 eV, or about 50%), and in a sixth only one of them found a minimum with the molecule whole. So a lower structure is missed in a few per cent or more. In 25 cases, 1.3 to 2 times the area moved the energy by 0.02 eV on average (1%), and 0.19 at most. In 27 cases on nine crystalline faces, a slab half as thick again moved it by 0.01 eV on average (1%) and 0.08 at most, but on rutile TiO₂(110) the thickness moved it by up to 0.3 eV (12%).", "adsorption_energy_eV": {"r²SCAN+rVV10": -3.63, "rev-vdW-DF2": -3.17, "RPBE-D3": -2.97, "HSE06-D3": -3.96, "ωB97M-V": -3.8}, "agreement": "The 5 functionals agree on the sign. They span 0.99 eV, or 27% of r²SCAN+rVV10's value.", "log10_of_the_desorption_rate_per_s": {"about": "Only an estimate, which takes the binding energy for the barrier. Its prefactor of 1e16 per second is assumed, and could be off by two or three powers of ten. Each 0.1 eV of error in the energy is about another, and r²SCAN+rVV10 mostly binds too strongly, so the true rate is probably higher, and may lie outside the range. A reaction may come first.", "150 °C": {"r²SCAN+rVV10": -27, "range_over_the_functionals": [-31, -19]}, "300 °C": {"r²SCAN+rVV10": -16, "range_over_the_functionals": [-19, -10]}}, "in_r²SCAN+rVV10": {"geometry": {"about": "A bond here is a distance within 0.4 Å of the sum of two covalent radii, or 0.3 Å with H.", "binding": "Its Hf is bonded to 2 O of the surface; 3 of its Cl are each bonded to 1 Al of the surface.", "bonds_to_the_surface": {"adsorbate Hf (which had bonds to 4 Cl) to surface O (which had bonds to 3 Al)": {"ang": [2.1, 2.11], "bond_index_ICOBI": [0.61, 0.56]}, "adsorbate Cl (which had bonds to 1 Hf) to surface Al (which had bonds to 5 O)": {"ang": [2.3, 2.35, 2.36], "bond_index_ICOBI": [0.51, 0.46, 0.47]}}, "height_of_its_lowest_Hf_over_the_outermost_O_ang": 1.75, "its_most_changed_bonds_free_and_adsorbed_ang": {"Hf–Cl": [[2.3, 2.556], [2.3, 2.485], [2.3, 2.463], [2.3, 2.353]]}, "largest_move_in_the_slab_but_for_H_ang": {"O": 0.3}, "shortest_distance_to_its_periodic_images_ang": 6.75}, "parts_of_the_energy_eV": {"straining_the_slab": 1.81, "straining_the_adsorbate": 2.38, "joining_the_two_in_those_shapes": -7.82}, "rVV10's_term_within_the_whole_eV": -0.62, "bader_charges_e": {"net_on_the_adsorbate's_atoms": -0.29, "at_its_closest_bonds_before_and_after": {"adsorbate Hf (which had bonds to 4 Cl)": [2.39, 2.53], "surface O (which had bonds to 3 Al)": [-1.7, -1.58], "adsorbate Cl (which had bonds to 1 Hf)": [-0.6, -0.74], "surface Al (which had bonds to 5 O)": [2.58, 2.58]}}, "dipole_of_the_free_adsorbate_debye": 0.01, "shift_of_the_vacuum_level_on_adsorption_eV": 1.0, "vibrations": {"about": "Harmonic and unscaled. The slab is fixed but for atoms bonded to the adsorbate (unless 6.5 or more times as heavy as their partner), so some modes are partly the slab's. The zero-point change is with all of it fixed. The adsorbed list has only modes with over 12% of their kinetic energy on the adsorbate, so it may lack the Hf–O and Al–Cl stretching against the surface, in which mostly the slab's lighter atom moves. Modes against the surface are rough, and those under 100 cm⁻¹ aren't listed.", "free_per_cm": [398, 396, 396, 383, 103, 103, 103, 103, 103], "adsorbed_per_cm": [395, 383, 364, 354, 353, 284, 267, 246, 226, 220, 211, 148, 138, 121, 106, 100], "change_of_zero_point_energy_on_adsorption_eV": 0.05}, "structure": {"about": "In Å, from the slab's nearest atom, with z along the outward normal.", "cell_ang": [[10.798, 0.0, 0.0], [0.674, 11.272, 0.0], [0.0, 0.0, 30.0]], "adsorbate": ["Hf 1.33 0.57 1.52", "Cl 1.27 0.83 3.85", "Cl 3.81 0.45 1.66", "Cl 1.43 -1.88 1.73", "Cl -0.51 2.34 1.63"], "nearest_atoms_of_the_slab": ["O 0.00 0.00 0.00", "O 1.78 1.82 -0.12", "Al -0.07 1.88 -0.59", "Al 0.75 -1.64 -0.51", "Al 4.25 -0.48 -0.47", "O 3.99 1.33 -1.20", "O -0.68 -2.71 -0.27", "O 6.02 -0.43 -0.27", "O 2.33 -0.69 -1.11", "O -0.18 3.59 -1.24", "O -2.40 4.08 -0.30", "O -1.82 1.52 -1.18", "O 1.59 -3.23 -1.19", "O 4.04 -2.29 -0.25", "Al 3.19 3.02 -0.67", "Al 2.23 0.96 -1.95", "O 6.44 2.23 -0.28", "Al -1.06 5.26 -0.67"]}}, "orbital_levels_from_the_vacuum_eV": {"about": "A thin slab's edges differ from a thick crystal's, and may be those of either face. An empty level within 1.2 eV of the vacuum is left out.", "r²SCAN+rVV10": {"clean_slab_over_the_whole_zone": {"highest_filled": -6.55, "lowest_empty": -1.76}, "free_adsorbate": {"highest_filled": -8.66, "lowest_empty": -2.77}, "with_the_adsorbate_on_the_mesh": {"highest_filled": -7.47, "lowest_empty": -3.06, "shares_of_those_on_the_adsorbate": [0.02, 0.84]}}, "HSE06": {"clean_slab_over_the_whole_zone": {"highest_filled": -7.35, "lowest_empty": -1.57}, "free_adsorbate": {"highest_filled": -9.29, "lowest_empty": -2.47}, "with_the_adsorbate_on_the_mesh": {"highest_filled": -8.3, "lowest_empty": -2.69, "shares_of_those_on_the_adsorbate": [0.02, 0.82]}}}, "runs_below": "They are those on the slab with its adsorbate, and any that ran out of memory. The references' had like inputs, and are left out with their warnings. The first steps were stopped after six on purpose, which the DFT code can call a failure.", "run_times": ["relaxations with a learned potential, and not DFT (155 atoms): 26 s on one shared H100.", "search for poses with the learned potential PET-MAD-S 1.6.0 and D3 (155 atoms): 1,448 s on 16 vCPUs (AMD EPYC).", "r²SCAN+rVV10 first steps from several poses in the DFT code, 3 runs (155 atoms): 95 to 397 s each on 8 vCPUs (AMD EPYC).", "r²SCAN+rVV10 relaxation, 2 runs (155 atoms): 112 to 122 s each on 8 vCPUs (AMD EPYC).", "r²SCAN+rVV10 forces at displaced structures, for vibrations, in the DFT code (155 atoms): 2,196 s on 8 vCPUs (AMD EPYC).", "r²SCAN+rVV10 single point (155 atoms): 292 s on 8 vCPUs (AMD EPYC).", "rev-vdW-DF2 and RPBE single points (155 atoms): 49 s on 8 vCPUs (AMD EPYC).", "HSE06 single point (155 atoms): 16 s on one H200.", "ωB97M-V single point (155 atoms): 27 s on one H200."]}